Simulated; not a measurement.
{"formula": "CH3CsN2O", "space_group": "P2_12_12_1", "property": "spin–orbit splittings at the band edges", "method": {"name": "r²SCAN with spin–orbit coupling", "program": "dft", "known_error": "In our tests on 11 semiconductors with no atom heavier than tellurium, r²SCAN's split-off energies were typically 5% under the measured ones (in Carrier and Wei, arXiv:cond-mat/0403409), while its gaps are usually too narrow, and its spin splittings have had only one test against measurement (Sakano et al., arXiv:1205.3005)."}, "notes": ["The bands, and so the gap, were made self-consistent with spin–orbit coupling, with no atom moved.", "The remaining notes are on the crystal's structure and ground state.", "The gap in r²SCAN+rVV10 is typically 20 to 30% too narrow, by our tests."], "values": {"r²SCAN_gap_without_the_coupling_eV": 4.98, "r²SCAN_gap_with_the_coupling_eV": 4.98, "valence_top_at": "Γ", "conduction_bottom_at": "Γ", "valence_spin_splitting_meV": 0, "valence_spin_splitting_coefficient_α_eV_Å": "under 0.05", "conduction_spin_splitting_meV": 0, "conduction_spin_splitting_coefficient_α_eV_Å": "under 0.05"}, "structure": {"cell": {"a": 6.37, "b": 7.179, "c": 8.81}, "sites": [["Cs", "4a", 0.1526, 0.0761, 0.1279], ["C", "4a", 0.1911, 0.5842, 0.0489], ["O", "4a", 0.0406, 0.4682, 0.0627], ["N", "4a", 0.1762, 0.393, 0.6719], ["N", "4a", 0.2179, 0.6859, 0.9238], ["H", "4a", 0.0402, 0.3198, 0.6544], ["H", "4a", 0.1555, 0.229, 0.439], ["H", "4a", 0.181, 0.4929, 0.7549]], "relaxed_in": "r²SCAN+rVV10", "starting_structure": "a calculated one from the Materials Project"}, "ground_state": {"method": "r²SCAN+rVV10", "program": "dft", "energy_above_hull_meV_per_atom": 4, "magnetic_order": "none"}, "notes_on_the_results": {"notes": ["Without the coupling, neither edge is a threefold level that lies clear of the other bands, so no split-off energy is given.", "Spins at the valence edge: the band's two branches lie within 1 meV of each other. Near Γ they have no splitting that is linear in k, or one with a coefficient under 0.05 eV Å. The fit gives about 0.019, which is too small to be resolved here.", "Spins at the conduction edge: the band's two branches lie within 1 meV of each other. Near Γ they have no splitting that is linear in k, or one with a coefficient under 0.05 eV Å. The fit gives about 0.005, which is too small to be resolved here."]}, "run_times": {"this_property": ["r²SCAN single point (32 atoms, 24 k-points): 16 s on 4 vCPUs (AMD EPYC).", "r²SCAN single point (32 atoms, 96 k-points): 13 s on 16 vCPUs (AMD EPYC).", "r²SCAN single point with band energies (32 atoms, 24 k-points, bands at 52 k-points): 16 s on 16 vCPUs (AMD EPYC).", "r²SCAN single point with band energies (32 atoms, 24 k-points, bands at 4 k-points): 18 s on 4 vCPUs (AMD EPYC).", "r²SCAN+SOC single point with band energies (32 atoms, 24 k-points, with a search for the band edges over many further k-points): 93 s on 16 vCPUs (AMD EPYC).", "Together these used 35 vCPU-minutes."]}}